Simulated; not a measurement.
{"formula": "CdZnS2", "space_group": "Cm", "property": "effective masses", "method": {"name": "r²SCAN without spin–orbit coupling or phonons, as the bare bands' conductivity masses, averaged over each edge's carriers at 300 K", "program": "The DFT code and BoltzTraP2 26.3.1", "known_error": "In our tests against HSE06 with spin–orbit coupling, r²SCAN's mean masses were 8% off for the electrons of 12 semiconductors and 13% off for the holes of nine, which were mostly too light."}, "notes": ["A carrier's mass is the harmonic mean over directions.", "The distance to the next band is the least at one k-point, among the states within 0.1 eV of the edge.", "The remaining notes are on the crystal's structure and ground state.", "The gap in r²SCAN is typically 20 to 30% too narrow, by our tests."], "values": {"electron_mass_mₑ": 0.18, "electron_masses_by_direction_mₑ": {"at 20° from c": 0.18, "across that direction": 0.19}, "electron_density_of_states_mass_mₑ": 0.18, "effective_density_of_conduction_states_at_300_K_per_cm3": 1.9e+18, "conduction_bottom_at": "Γ", "distance_to_the_next_conduction_band_eV": 1.42, "hole_mass_mₑ": 0.76, "hole_masses_by_direction_mₑ": {"along b": 0.43, "at 25° from the normal to the ab plane": 0.93, "along [10−1]": 1.8}, "hole_density_of_states_mass_mₑ": 1.1, "effective_density_of_valence_states_at_300_K_per_cm3": 3.1e+19, "valence_top_at": "Γ", "distance_to_the_next_valence_band_eV": 0.01}, "structure": {"cell": {"a": 13.169, "b": 3.954, "c": 6.942, "beta": 99.64}, "sites": [["Cd", "2a", 0, 0, 0], ["Cd", "2a", 0.2431, 0, 0.7322], ["Zn", "2a", 0.4918, 0, 0.4828], ["Zn", "2a", 0.7483, 0, 0.245], ["S", "2a", 0.1955, 0, 0.0718], ["S", "2a", 0.4381, 0, 0.7856], ["S", "2a", 0.6717, 0, 0.5258], ["S", "2a", 0.9286, 0, 0.3181]], "relaxed_in": "r²SCAN", "starting_structure": "a calculated one from the Alexandria database"}, "ground_state": {"method": "r²SCAN", "program": "dft", "energy_above_hull_meV_per_atom": 14, "magnetic_order": "none"}, "notes_on_the_results": {"notes": ["The remaining notes are on the crystal's structure and ground state.", "Another structure of this formula, one built by analogy in space group I-42d, lies 6 meV per atom below the crystal."]}, "run_times": {"this_property": ["r²SCAN single point with band energies, 2 runs (8 atoms, 60 k-points): 9 s (bands at 1 k-point) and 19 s (bands at 91 k-points) on 4 vCPUs (AMD EPYC).", "r²SCAN single point with band energies, 4 runs (8 atoms, 60 k-points): from 11 s (bands at 270 k-points) to 16 s (bands at 273 k-points) on 16 vCPUs (AMD EPYC), summing to 52 s.", "BoltzTraP2, band interpolation and Boltzmann transport (8 atoms, 4 bands, 614 irreducible k-points): 8 s on 4 vCPUs (AMD EPYC).", "Together these used 16 vCPU-minutes."]}}